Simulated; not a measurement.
{"formula": "C15H12ClFN2O5", "space_group": "P-1", "property": "relaxed structure and formation energy", "method": {"name": "r²SCAN+rVV10", "program": "dft", "known_error": "On molecular and organic crystals with hydrogen in our tests, none with a Hubbard U, it put 14 formation energies 0.1 eV per atom below their measured enthalpies, and made volumes 5% too small, on average. Its competing phases and elements may have used any of our builds. Put on one zero, their energies agreed within 0.13 meV per atom in nine of ten, but about one magnetic run in fifty ended in another state."}, "notes": ["The hull is built from a list of measured and predicted phases of these elements, in the same method. Most of those were relaxed by a learned potential and then loosely by DFT, which in a few left the potential's cell as it was.", "The formation energy leaves out zero-point energy, which matters with so much hydrogen.", "The cohesive energy is relative to free atoms, and not to free molecules.", "An organic compound can lie far above the hull and still keep, since its bonds change only over high barriers.", "The groups are judged by their atoms' distances, and leave out bonds to metals.", "A label such as C1 counts that element's sites, in the structure's order.", "The formation energy is relative to graphite, H₂ molecules, O₂ molecules, N₂ molecules, Cl₂ molecules and F₂ molecules.", "Our list of phases has no other structure of this formula, so none was compared.", "In a crystal of molecules, the gap in r²SCAN+rVV10 was typically 35 to 45% narrower than by G₀W₀ in our tests."], "structure": {"cell": {"a": 7.9, "b": 8.639, "c": 10.501, "alpha": 87.68, "beta": 81.9, "gamma": 79.07}, "sites": [["C", "2i", 0.0087, 0.2479, 0.3536], ["C", "2i", 0.1014, 0.079, 0.3535], ["C", "2i", 0.2142, 0.5823, 0.518], ["C", "2i", 0.2332, 0.5359, 0.0083], ["C", "2i", 0.2222, 0.1255, 0.7543], ["C", "2i", 0.2715, 0.68, 0.96], ["C", "2i", 0.3006, 0.3999, 0.9371], ["C", "2i", 0.3523, 0.5746, 0.4064], ["C", "2i", 0.3753, 0.6883, 0.845], ["C", "2i", 0.3531, 0.0653, 0.6411], ["C", "2i", 0.4083, 0.7107, 0.3636], ["C", "2i", 0.406, 0.4054, 0.8174], ["C", "2i", 0.4113, 0.1267, 0.7556], ["C", "2i", 0.4449, 0.553, 0.7739], ["C", "2i", 0.4342, 0.4282, 0.3446], ["H", "2i", 0.0142, -0.0028, 0.3452], ["H", "2i", 0.0482, 0.7191, 0.7349], ["H", "2i", 0.0964, 0.3273, 0.3669], ["H", "2i", 0.1599, 0.051, 0.4416], ["H", "2i", 0.1387, 0.2375, 0.7398], ["H", "2i", 0.2046, 0.0627, 0.2716], ["H", "2i", 0.1644, 0.0442, 0.8203], ["H", "2i", 0.3591, 0.8192, 0.415], ["H", "2i", 0.4098, 0.7986, 0.8089], ["H", "2i", 0.3521, 0.1409, 0.5561], ["H", "2i", 0.3914, 0.9397, 0.6253], ["H", "2i", 0.4821, 0.0442, 0.8186], ["O", "2i", 0.1308, 0.7315, 0.5395], ["O", "2i", 0.1207, 0.2331, 0.0314], ["O", "2i", 0.1785, 0.4702, 0.5829], ["O", "2i", 0.3998, 0.1569, 0.0233], ["O", "2i", 0.4082, 0.2958, 0.3801], ["N", "2i", 0.2704, 0.2507, 0.0005], ["N", "2i", 0.472, 0.2762, 0.7393], ["Cl", "2i", 0.1165, 0.5316, 0.1575], ["F", "2i", 0.2114, 0.8087, 0.0301]], "relaxed_in": "r²SCAN+rVV10", "before_relaxation": {"source": "a measured one from the Crystallography Open Database", "space_group": "P-1", "cell": {"a": 8.234, "b": 9.152, "c": 10.736, "alpha": 85.6, "beta": 81.2, "gamma": 74.13}, "sites": [["C", "2i", 0.0073, 0.2552, 0.3647], ["C", "2i", 0.0855, 0.0959, 0.3521], ["C", "2i", 0.2214, 0.5812, 0.5092], ["C", "2i", 0.2348, 0.5321, 0.0076], ["C", "2i", 0.248, 0.145, 0.7549], ["C", "2i", 0.2613, 0.6687, 0.9574], ["C", "2i", 0.3081, 0.4022, 0.9384], ["C", "2i", 0.3572, 0.5756, 0.3988], ["C", "2i", 0.3601, 0.6772, 0.8449], ["C", "2i", 0.3847, 0.082, 0.6491], ["C", "2i", 0.4023, 0.7042, 0.3557], ["C", "2i", 0.4075, 0.4083, 0.82], ["C", "2i", 0.429, 0.1408, 0.7613], ["C", "2i", 0.4362, 0.5483, 0.7762], ["C", "2i", 0.4466, 0.4333, 0.3412], ["H", "2i", 0.0016, 0.046, 0.3383], ["H", "2i", 0.0372, 0.7012, 0.7124], ["H", "2i", 0.0908, 0.3063, 0.3803], ["H", "2i", 0.1322, 0.0543, 0.4278], ["H", "2i", 0.1693, 0.243, 0.7405], ["H", "2i", 0.1749, 0.0807, 0.2818], ["H", "2i", 0.1989, 0.0738, 0.8093], ["H", "2i", 0.3473, 0.7921, 0.3992], ["H", "2i", 0.3768, 0.7704, 0.8138], ["H", "2i", 0.3885, 0.142, 0.5708], ["H", "2i", 0.4181, 0.9729, 0.6395], ["H", "2i", 0.4878, 0.0641, 0.8197], ["O", "2i", 0.1307, 0.7246, 0.53], ["O", "2i", 0.147, 0.2385, 0.0265], ["O", "2i", 0.1927, 0.476, 0.5725], ["O", "2i", 0.4183, 0.1706, 0.0328], ["O", "2i", 0.4309, 0.3077, 0.378], ["N", "2i", 0.2887, 0.2591, 0.0032], ["N", "2i", 0.4807, 0.2835, 0.7442], ["Cl", "2i", 0.1235, 0.5237, 0.1557], ["F", "2i", 0.192, 0.7933, 0.0257]]}}, "values": {"formation_energy_eV_per_atom": -0.233, "energy_above_hull_meV_per_atom": 399, "cohesive_energy_eV_per_atom": 4.95, "band_gap_eV": 2.14, "gap_is_direct": false, "least_direct_gap_eV": 2.19, "density_g_per_cm3": 1.69, "volume_Å3_per_atom": 9.68, "magnetic_order": "none", "covalent_groups_of_non_metals_per_formula_unit": {"C15H12ClFN2O5": 1}, "dimensions_of_bonding": 0, "is_polar": false, "nearest_neighbours_Å": {"C–H": 1.08, "C–O": 1.22, "O–N": 1.22, "C–F": 1.33, "C–N": 1.35, "C–C": 1.37, "C–Cl": 1.71}, "neighbours": {"C1": "2 H at 1.09 Å (109° apart), 1 O at 1.45 Å and 1 C at 1.50 Å (O–C–C 108°)", "C2": "3 H at 1.09 Å and 1 C at 1.50 Å", "C3": "2 O at 1.22 and 1.34 Å and 1 C at 1.48 Å", "C4": "2 C at 1.39 and 1.40 Å (119° apart) and 1 Cl at 1.71 Å", "C5 and C10": "2 H at 1.08 Å (115 to 117° apart) and 2 C at 1.50 Å (C–C–C 60°)", "C6": "1 F at 1.33 Å and 2 C at 1.37 and 1.40 Å", "C7 and C12": "2 C at 1.39 to 1.41 Å and 1 N at 1.39 to 1.47 Å", "C8 and C14": "3 C at 1.37 to 1.48 Å", "C9": "1 H at 1.08 Å and 2 C at 1.37 and 1.39 Å (C–C–C 121°)", "C11": "1 H at 1.08 Å, 1 N at 1.35 Å and 1 C at 1.37 Å (N–C–C 126°)", "C13": "1 H at 1.08 Å, 1 N at 1.46 Å and 2 C at 1.50 Å", "C15": "1 O at 1.23 Å and 2 C at 1.44 and 1.48 Å", "H1, H2, H3, H4, H5, H6, H7, H8, H9, H10, H11 and H12": "1 C at 1.08 to 1.09 Å", "O1": "2 C at 1.34 and 1.45 Å (115° apart)", "O2 and O4": "1 N at 1.22 Å", "O3 and O5": "1 C at 1.22 to 1.23 Å", "N1": "2 O at 1.22 Å (125° apart) and 1 C at 1.47 Å", "N2": "3 C (1 at 1.35, 1 at 1.39 and 1 at 1.46 Å)", "Cl": "1 C at 1.71 Å", "F": "1 C at 1.33 Å"}, "lowest_mixture_of_other_formulas": [{"formula": "C", "share_of_atoms": 0.375}, {"formula": "NH4HCO3", "space_group": "Pccn", "share_of_atoms": 0.278, "formation_energy_eV_per_atom": -0.965, "structure_is_from": "the Materials Project"}, {"formula": "NH4Cl", "space_group": "P-43m", "share_of_atoms": 0.167, "formation_energy_eV_per_atom": -0.706, "structure_is_from": "the Materials Project"}, {"formula": "(H3O)F", "space_group": "Pnma", "share_of_atoms": 0.139, "formation_energy_eV_per_atom": -1.363, "structure_is_from": "the Materials Project"}, {"formula": "CO2", "space_group": "Pa-3", "share_of_atoms": 0.042, "formation_energy_eV_per_atom": -1.384, "structure_is_from": "the Materials Project"}], "energy_above_that_mixture_meV_per_atom": 399}, "measured": ["Measured at 291 K: a = 8.234 Å, b = 9.152 Å, c = 10.736 Å, α = 85.60°, β = 81.20° and γ = 74.13° (Al-Qawasmeh, Acta Crystallographica E, 2012; COD 2235777). The relaxed volume is 9.4% smaller. In the measured cell, the relaxed fractional coordinates put the farthest atom 0.47 Å from its measured place."], "notes_on_the_results": {"notes": ["DFT reaches this structure both by itself and after a learned potential has taken the relaxation's first steps. No distortion of lower symmetry was looked for, except any that an order of spins or orbitals brings, so the crystal may be unstable against one.", "Its volume ends 9% smaller than in the measured structure from which it began. The calculation leaves out thermal and zero-point expansion.", "The strongest bonds, judged by their lengths, form separate C₁₅H₁₂O₅N₂ClF groups, and the shortest contact between those is H–H at 2.25 Å. Between atoms other than H it is O–F at 2.88 Å.", "No moments survive from a start with parallel spins.", "The band gap is indirect, from the zone-boundary point k = (0.5, 0, 0) to the zone-boundary point k = (0, 0.5, 0.5). The least direct gap lies at the zone-boundary point k = (0, 0.5, 0.5). Here k is in the reciprocal axes of the conventional cell."]}, "run_times": {"relaxation_and_ground_state": ["The learned potential PET-MAD, first guess at the structure, which DFT may not use (72 atoms): 97 s on 4 vCPUs (AMD EPYC).", "r²SCAN+rVV10 single point, 2 runs (72 atoms, 18 k-points, spin-polarised): 14 to 18 s each on 16 vCPUs (AMD EPYC).", "r²SCAN+rVV10 relaxation, 5 runs (72 atoms): from 8 s (18 k-points, 2 steps) to 33 s (18 k-points, 17 steps) on 16 vCPUs, summing to 92 s.", "r²SCAN+rVV10 single point with band energies, 3 runs (72 atoms, 18 k-points): from 8 s (bands at 15 k-points) to 60 s (bands at 66 k-points) on 16 vCPUs, summing to 81 s.", "Together these used 61 vCPU-minutes."]}}